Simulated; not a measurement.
{"formula": "Nb14ZnSn", "space_group": "P4/mmm", "property": "electric field gradients and quadrupole couplings", "method": {"name": "r²SCAN", "program": "dft", "known_error": "In our tests on 74 crystals, 83 quadrupole couplings of various elements lay typically 10% from the measured ones, and within 25% four times in five, though small ones can be far off."}, "notes": ["The gradients are for atoms at rest. Vzz is the tensor's principal value of largest size. A coupling is the size of eQVzz/h, for the isotope's tabulated quadrupole moment Q (Stone, IAEA, INDC(NDS)-0833, 2021). A site's number counts its element's sites in the structure's order.", "Spin–orbit coupling is left out, which can move the gradients at and beside Sn. In our tests it moved some heavy elements' by next to nothing, and Bi's in Bi₂Se₃ by over half."], "caution": "Some of these results are doubtful; see the notes after them.", "structure": {"cell": {"a": 6.628, "c": 6.576}, "sites": [["Nb", "1a", 0, 0, 0], ["Nb", "1c", 0.5, 0.5, 0], ["Nb", "2e", 0, 0.5, 0.5], ["Nb", "2f", 0, 0.5, 0], ["Nb", "8r", 0.2457, 0.2457, 0.2415], ["Zn", "1b", 0, 0, 0.5], ["Sn", "1d", 0.5, 0.5, 0.5]], "relaxed_in": "r²SCAN", "starting_structure": "a calculated one from the Alexandria database"}, "values": {"sites": {"Nb1": {"Vzz_1e21_V_per_m2": 7.97, "asymmetry": 0.0, "Vzz_axis": "along c", "isotope": "93Nb", "quadrupole_coupling_size_MHz": 61.7, "highest_NQR_line_MHz": 10.3}, "Nb2": {"Vzz_1e21_V_per_m2": 9.02, "asymmetry": 0.0, "Vzz_axis": "along c", "isotope": "93Nb", "quadrupole_coupling_size_MHz": 69.8, "highest_NQR_line_MHz": 11.6}, "Nb3": {"Vzz_1e21_V_per_m2": -8.06, "asymmetry": 0.21, "Vzz_axis": "along c", "isotope": "93Nb", "quadrupole_coupling_size_MHz": 62.4, "highest_NQR_line_MHz": 10.4}, "Nb4": {"Vzz_1e21_V_per_m2": -1.77, "asymmetry": 0.16, "Vzz_axis": "at right angles to c", "isotope": "93Nb", "quadrupole_coupling_size_MHz": 13.7, "highest_NQR_line_MHz": 2.28}, "Nb5": {"Vzz_1e21_V_per_m2": 2.23, "asymmetry": 0.35, "Vzz_axis": "at 27° to its shortest bond (to Nb)", "isotope": "93Nb", "quadrupole_coupling_size_MHz": 17.2, "highest_NQR_line_MHz": 2.85}, "Zn": {"Vzz_1e21_V_per_m2": -0.67, "asymmetry": 0.0, "isotope": "67Zn", "quadrupole_coupling_size_MHz": 1.96, "highest_NQR_line_MHz": 0.589}, "Sn": {"Vzz_1e21_V_per_m2": 0.15, "asymmetry": 0.0}}}, "ground_state": {"method": "r²SCAN", "program": "dft", "energy_above_hull_meV_per_atom": 67, "magnetic_order": "none"}, "notes_on_the_results": {"notes": ["At Nb4, a coarser mesh of k-points changes the gradient by 5%.", "At Nb5, a coarser mesh of k-points changes the gradient by 7%.", "By Löwdin's projections, Nb1's d orbitals hold 4.54 electrons, and dxy + dx²−y² − (dxz + dyz)/2 − dz² is +0.08, with z along the axis of Vzz; Nb2's d orbitals hold 4.41 electrons, and dxy + dx²−y² − (dxz + dyz)/2 − dz² is +0.22, with z along the axis of Vzz; Nb3's d orbitals hold 4.38 electrons, and dxy + dx²−y² − (dxz + dyz)/2 − dz² is −0.09, with z along the axis of Vzz. These counts move charge from anions to cations, so they compare only between sites with like neighbours, and to about 0.03 electron. A positive imbalance makes Vzz more positive, but uneven p orbitals, which aren't counted, often outweigh it.", "At Zn and Sn, a coarser mesh of k-points may change the gradient by up to a quarter, or by 0.04 × 10²¹ V/m² where it is small."]}, "run_times": {"this_property": ["r²SCAN single point with electric field gradients (16 atoms, 640 k-points): 10 s on 16 vCPUs (AMD EPYC).", "r²SCAN single point with electric field gradients (16 atoms, 320 k-points): 24 s on 4 vCPUs (AMD EPYC).", "r²SCAN single point (16 atoms, 686 k-points): 24 s on 16 vCPUs (AMD EPYC).", "Together these used 11 vCPU-minutes."]}}